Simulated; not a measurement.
{"property": "binding energies and charge levels of a defect pair", "host": "4H-SiC", "formula": "SiC", "space_group": "P6_3mc", "defect": "Mg on a site of Si next to Sc on a site of Si", "symbol": "Mg_Si–Sc_Si", "method": "The defects' values and the gaps are calculated by DFT, and not measured. The main ones are the hybrid HSE06's, with r²SCAN's beside them where those were obtained. The program is the DFT code, a plane-wave PAW code, at 420 eV, with one mean-value k-point in each supercell. In every functional the cell is held at r²SCAN's lattice, and the host's sites and the distances between them are r²SCAN's. At each charge r²SCAN relaxed many starts in the small cell (sites, bonds made or broken, spins and random moves), and the best of those in the main cell. HSE06 then relaxed the best few at the charges that might be stable, with further starts where a carrier might settle on one atom. In the main cell the lowest states' energies add r²SCAN's change from that k-point to a 2×2×2 mesh. Charged cells have Kumagai and Oba's correction (Phys. Rev. B 89, 195205), by our own code, with the static permittivity. Band edges are the perfect crystal's in the same functional, a hybrid's from a coarse mesh plus r²SCAN's change to a fine one, and they aren't shifted to the measured gap. As a check of the size, r²SCAN's lowest structures were relaxed again in the large cell. There is no spin–orbit coupling, dispersion term or vibrational energy. Each run's spin is collinear and fixed. Open shells with no net spin were tried only on dangling bonds in a covalent crystal, or where some moments had turned over by themselves. Holes on separate anions were mostly tried only with parallel spins, so their net spin is undecided.", "known_error": "Against 60 measured levels of pairs, most of them in Si and none a deep one in an oxide, this method's HSE06 missed by 0.09 eV on average and by at most 0.42, so close levels or spins may be in the wrong order, and 14 of the 60 came out metastable or at or beyond a band's edge. Against 18 measured binding energies HSE06 missed by 0.21 eV on average and by at most 0.74, nearly always binding too strongly. Other functionals' values weren't checked against measurements. Levels in wide-gap oxides and nitrides are probably less sure, since they move with the share of exact exchange. The large cell moved about 95% of r²SCAN's levels and bindings by 0.09 eV or less, though it tends to move a layered host's further. Searching 61 defects again, with three times the random moves, found a lower state in HSE06 for 5 of them, by 0.2 to 0.5 eV, and at 7 of 183 stable charges.", "definitions": "The two parts are nearest neighbours of their kinds of site, and an interstitial lies beside its partner or on an atom beside it. A binding energy is the separate parts' energy less the pair's, so it's positive where they attract. At a fixed charge the parts share it in the cheapest way that their counted states allow, which may leave a hole (h⁺) or an electron (e⁻) to the crystal. At a given Fermi level each has its own stable charge, and electrons come and go at that level. A neutral defect is the lowest of its neutral state and its charged ones with their carriers given to the crystal, at the band's edge or self-trapped. Each charge has the lowest sites, shape and spin that were found for it, so a level may join states on unlike sites. Levels are thermodynamic. Stable charges, structures and unlabelled values are HSE06's. A level at or just beyond an edge is of a localised state, and may lie inside the real gap, above all where HSE06's is too narrow. Another functional's values are for the same charges, from its own valence band, and may lie outside its own gap. They're left out where no such state was obtained in it, or its lowest isn't counted. A state isn't counted if a carrier has over 30% of its weight spread on the far half of the atoms, so shallow, hydrogen-like levels are missing, and such a donor or acceptor shows as charged across the gap. Nor is one in which the host breaks down at an extreme charge, by joining its anions with more holes than the parts bring or by further atoms leaving their sites, though most that have a milder charge's shape do count, as do most pairs with v_O at +2. Such states weren't searched in full. A state's energy is its cell's less the perfect cell's, with its electrons exchanged at the valence band's top and no reservoir for its atoms. Its nearest atoms are in Å from its middle. An atom's moment is the spin in its share of the cell, which can be a neighbour's dangling bond's. A small v is a vacancy.", "notes_with_values_in_HSE06_unless_they_name_another_method": ["Some of these results are doubtful; see the notes after them."], "band_gap_eV": {"HSE06": 3.14, "r2SCAN": 2.6}, "binding_energies": {"at_fixed_charge": [{"reaction": "Mg_Si(+1) + Sc_Si(0) → Mg_Si–Sc_Si(+1)", "binding_eV": {"HSE06": 0.03, "r2SCAN": -0.03, "r2SCAN_in_the_large_cell": -0.02}}, {"reaction": "Mg_Si(0) + Sc_Si(0) → Mg_Si–Sc_Si(0)", "binding_eV": {"HSE06": 0.21, "r2SCAN": 0.14, "r2SCAN_in_the_large_cell": 0.18}}, {"reaction": "Mg_Si(0) + Sc_Si(-1) → Mg_Si–Sc_Si(-1)", "binding_eV": {"HSE06": 0.09, "r2SCAN": 0.04, "r2SCAN_in_the_large_cell": 0.06}}, {"reaction": "Mg_Si(-1) + Sc_Si(-1) → Mg_Si–Sc_Si(-2)", "binding_eV": {"HSE06": -0.26, "r2SCAN": -0.3, "r2SCAN_in_the_large_cell": -0.23}}, {"reaction": "Mg_Si(-2) + Sc_Si(-1) → Mg_Si–Sc_Si(-3)", "binding_eV": {"HSE06": -0.91, "r2SCAN": -0.91, "r2SCAN_in_the_large_cell": -0.86}}], "by_fermi_level_in_HSE06": [{"fermi_level": "the valence band's top", "reaction": "Mg_Si(+1) + Sc_Si(0) → Mg_Si–Sc_Si(+1)", "binding_eV": {"HSE06": 0.03}}, {"fermi_level": "mid-gap", "reaction": "Mg_Si(-2) + Sc_Si(-1) → Mg_Si–Sc_Si(-2) + e⁻", "binding_eV": {"HSE06": -0.68}}, {"fermi_level": "the conduction band's bottom", "reaction": "Mg_Si(-2) + Sc_Si(-1) → Mg_Si–Sc_Si(-3)", "binding_eV": {"HSE06": -0.91}}], "between_neutral_defects_in_HSE06": {"binding_eV": {"HSE06": 0.21}, "with_their_carriers_in_the_crystal": []}}, "stable_charges_in_HSE06": [1, 0, -1, -2, -3], "charge_transition_levels": [{"transition": "(+1/0)", "above_valence_band_eV": {"HSE06": 0.14, "r2SCAN": -0.14, "r2SCAN_in_the_large_cell": -0.14}, "below_conduction_band_in_HSE06_eV": 3.0}, {"transition": "(0/-1)", "above_valence_band_eV": {"HSE06": 0.59, "r2SCAN": 0.33, "r2SCAN_in_the_large_cell": 0.32}, "below_conduction_band_in_HSE06_eV": 2.55}, {"transition": "(-1/-2)", "above_valence_band_eV": {"HSE06": 1.03, "r2SCAN": 0.77, "r2SCAN_in_the_large_cell": 0.73}, "below_conduction_band_in_HSE06_eV": 2.11}, {"transition": "(-2/-3)", "above_valence_band_eV": {"HSE06": 1.8, "r2SCAN": 1.5, "r2SCAN_in_the_large_cell": 1.47}, "below_conduction_band_in_HSE06_eV": 1.34}], "parts_alone": {"Mg_Si": {"stable_charges_in_HSE06": [1, 0, -1, -2], "charge_transition_levels": [{"transition": "(+1/0)", "above_valence_band_eV": {"HSE06": 0.32, "r2SCAN": 0.02, "r2SCAN_in_the_large_cell": 0.07}, "below_conduction_band_in_HSE06_eV": 2.82}, {"transition": "(0/-1)", "above_valence_band_eV": {"HSE06": 0.69, "r2SCAN": 0.43, "r2SCAN_in_the_large_cell": 0.44}, "below_conduction_band_in_HSE06_eV": 2.45}, {"transition": "(-1/-2)", "above_valence_band_eV": {"HSE06": 1.15, "r2SCAN": 0.88, "r2SCAN_in_the_large_cell": 0.84}, "below_conduction_band_in_HSE06_eV": 1.99}]}, "Sc_Si": {"stable_charges_in_HSE06": [0, -1], "charge_transition_levels": [{"transition": "(0/-1)", "above_valence_band_eV": {"HSE06": 0.47, "r2SCAN": 0.23, "r2SCAN_in_the_large_cell": 0.2}, "below_conduction_band_in_HSE06_eV": 2.67}], "levels_at_or_just_beyond_an_edge_in_HSE06": [{"transition": "(+1/0)", "above_valence_band_eV": {"HSE06": -0.04, "r2SCAN": -0.22}, "below_conduction_band_in_HSE06_eV": 3.18}]}}, "states": [{"method": "HSE06, with r²SCAN's change to the finer mesh in its energy", "charge": 3, "stable_for_fermi_levels_eV": null, "net_spin_μB": 0, "structure": "One Mg lies on a 4-fold site of Si, with 4 C at 2.08 to 2.22 Å. One Sc lies 0.60 Å from a 4-fold site of Si, with 5 C at 2.06 to 2.53 Å. Those two atoms are 2.96 Å apart.", "energy_eV": {"HSE06": -2778.011}, "of_which_Kumagai_Oba_correction_eV": 1.428}, {"method": "HSE06, with r²SCAN's change to the finer mesh in its energy", "charge": 2, "stable_for_fermi_levels_eV": null, "net_spin_μB": 1, "structure": "One Mg lies on a 4-fold site of Si, with 4 C at 2.11 to 2.15 Å. One Sc lies 0.31 Å from a 4-fold site of Si, with 5 C at 2.08 to 2.74 Å. Those two atoms are 3.29 Å apart. Its largest moments, in μB, are 0.53 on C, 0.49 on C, -0.49 on C, 0.47 on C, -0.46 on C and 0.45 on C. With opposed moments it may be a broken-symmetry stand-in, in which case the true spin state and the gaps to other spins may differ.", "energy_eV": {"HSE06": -2779.401}, "of_which_Kumagai_Oba_correction_eV": 0.686}, {"method": "HSE06, with r²SCAN's change to the finer mesh in its energy", "charge": 1, "stable_for_fermi_levels_eV": [0.0, 0.14], "net_spin_μB": 4, "structure": "One Mg lies on a 4-fold site of Si, with 4 C at 2.09 to 2.14 Å. One Sc lies on a 4-fold site of Si, with 5 C at 2.09 to 2.87 Å. Those two atoms are 3.24 Å apart. Its largest moments, in μB, are 0.57 on C, 0.56 on C, 0.49 on C, 0.49 on C, 0.44 on C and 0.17 on Mg.", "energy_eV": {"HSE06": -2779.708}, "of_which_Kumagai_Oba_correction_eV": 0.191, "nearest_atoms": ["Mg 0.80 0.46 1.33", "Sc -0.80 -0.46 -1.33", "C 0.99 -1.42 -1.82", "C -0.74 1.57 -1.82", "C -0.95 -0.55 0.82", "C 2.55 -0.55 0.68", "C 0.80 2.48 0.67", "C 0.79 0.45 3.47", "C -2.61 -1.51 -1.86"], "next_state_found": {"method": "HSE06, with r²SCAN's change to the finer mesh in its energy", "higher_by_eV": {"HSE06": 0.03}, "net_spin_μB": 2, "structure": "One Mg lies on a 4-fold site of Si, with 4 C at 2.09 to 2.13 Å. One Sc lies on a 4-fold site of Si, with 5 C at 2.09 to 2.87 Å. Those two atoms are 3.21 Å apart. Its largest moments, in μB, are 0.56 on C, -0.52 on C, 0.48 on C, 0.46 on C, 0.44 on C and 0.17 on Mg. With opposed moments it may be a broken-symmetry stand-in, in which case the true spin state and the gaps to other spins may differ."}}, {"method": "HSE06, with r²SCAN's change to the finer mesh in its energy", "charge": 0, "stable_for_fermi_levels_eV": [0.14, 0.59], "net_spin_μB": 3, "structure": "One Mg lies on a 4-fold site of Si, with 4 C at 2.08 to 2.12 Å. One Sc lies on a 4-fold site of Si, with 4 C at 2.10 to 2.14 Å. Those two atoms are 3.04 Å apart. Its largest moments, in μB, are 0.62 on C, 0.49 on C, 0.43 on C, 0.39 on C and 0.14 on Mg.", "energy_eV": {"HSE06": -2779.567}, "of_which_Kumagai_Oba_correction_eV": 0, "nearest_atoms": ["Mg -0.76 0.43 -1.24", "Sc 0.76 -0.43 1.24", "C -1.02 0.59 0.81", "C 0.76 -2.44 0.64", "C 2.51 0.57 0.64", "C -0.78 2.43 -1.89", "C -2.52 -0.55 -1.89", "C 1.00 -0.57 -1.86", "C 0.75 -0.43 3.39"], "next_state_found": {"method": "HSE06, with r²SCAN's change to the finer mesh in its energy", "higher_by_eV": {"HSE06": 0.01}, "net_spin_μB": 1, "structure": "One Mg lies on a 4-fold site of Si, with 4 C at 2.07 to 2.12 Å. One Sc lies on a 4-fold site of Si, with 4 C at 2.10 to 2.15 Å. Those two atoms are 3.02 Å apart. Its largest moments, in μB, are -0.59 on C, 0.49 on C, 0.42 on C, 0.28 on C and -0.10 on Sc. With opposed moments it may be a broken-symmetry stand-in, in which case the true spin state and the gaps to other spins may differ."}}, {"method": "HSE06, with r²SCAN's change to the finer mesh in its energy", "charge": -1, "stable_for_fermi_levels_eV": [0.59, 1.03], "net_spin_μB": 2, "structure": "One Mg lies on a 4-fold site of Si, with 4 C at 2.05 to 2.14 Å. One Sc lies on a 4-fold site of Si, with 4 C at 2.10 to 2.17 Å. Those two atoms are 2.99 Å apart. Its largest moments, in μB, are 0.60 on C, 0.50 on C and 0.17 on C.", "energy_eV": {"HSE06": -2778.973}, "of_which_Kumagai_Oba_correction_eV": 0.103, "nearest_atoms": ["Mg -0.75 0.43 -1.22", "Sc 0.75 -0.43 1.22", "C 0.97 -0.54 -1.77", "C -2.48 -0.53 -1.83", "C -1.04 0.60 0.84", "C 0.79 -2.45 0.67", "C 2.54 0.55 0.67", "C -0.76 2.47 -1.86", "C 0.78 -0.44 3.39"], "next_state_found": {"method": "HSE06, with r²SCAN's change to the finer mesh in its energy", "higher_by_eV": {"HSE06": 0.0}, "net_spin_μB": 0, "structure": "One Mg lies on a 4-fold site of Si, with 4 C at 2.04 to 2.15 Å. One Sc lies on a 4-fold site of Si, with 4 C at 2.10 to 2.17 Å. Those two atoms are 2.99 Å apart. Its largest moments, in μB, are 0.60 on C and -0.52 on C. With opposed moments it may be a broken-symmetry stand-in, in which case the true spin state and the gaps to other spins may differ."}}, {"method": "HSE06, with r²SCAN's change to the finer mesh in its energy", "charge": -2, "stable_for_fermi_levels_eV": [1.03, 1.8], "net_spin_μB": 1, "structure": "One Sc lies on a 4-fold site of Si, with 4 C at 2.08 to 2.14 Å. One Mg lies on a 4-fold site of Si, with 4 C at 2.06 to 2.08 Å. Those two atoms are 3.05 Å apart. Its largest moments, in μB, are 0.55 on C and 0.13 on C.", "energy_eV": {"HSE06": -2777.938}, "of_which_Kumagai_Oba_correction_eV": 0.521, "nearest_atoms": ["Sc 0.79 1.30 -0.05", "Mg -0.79 -1.30 0.05", "C -2.42 -0.28 -0.69", "C -0.69 -1.27 2.12", "C 0.99 -0.64 -0.78", "C -0.67 -3.25 -0.68", "C -0.90 2.38 -0.68", "C 2.55 2.35 -0.66", "C 0.85 1.38 2.09"], "next_state_found": {"method": "HSE06, with r²SCAN's change to the finer mesh in its energy", "higher_by_eV": {"HSE06": 0.05}, "net_spin_μB": 1, "structure": "One Mg lies on a 4-fold site of Si, with 4 C at 2.06 to 2.11 Å. One Sc lies on a 4-fold site of Si, with 4 C at 2.10 to 2.13 Å. Those two atoms are 3.10 Å apart. Its largest moments, in μB, are 0.58 on C and 0.11 on C."}}, {"method": "HSE06, with r²SCAN's change to the finer mesh in its energy", "charge": -3, "stable_for_fermi_levels_eV": [1.8, 3.14], "net_spin_μB": 0, "structure": "One Sc lies on a 4-fold site of Si, with 4 C at 2.02 to 2.15 Å. One Mg lies on a 4-fold site of Si, with 4 C at 2.05 to 2.10 Å. Those two atoms are 3.09 Å apart.", "energy_eV": {"HSE06": -2776.137}, "of_which_Kumagai_Oba_correction_eV": 1.288, "nearest_atoms": ["Sc -0.78 -1.33 -0.03", "Mg 0.78 1.33 0.03", "C 0.96 -0.56 -0.73", "C 2.49 2.30 -0.65", "C -0.95 2.28 -0.66", "C 0.76 1.30 2.13", "C -0.77 -3.36 -0.66", "C -2.53 -0.34 -0.68", "C -0.77 -1.35 2.13"], "next_state_found": {"method": "HSE06, with r²SCAN's change to the finer mesh in its energy", "higher_by_eV": {"HSE06": 0.02}, "net_spin_μB": 0, "structure": "One Mg lies on a 4-fold site of Si, with 4 C at 2.05 to 2.09 Å. One Sc lies on a 4-fold site of Si, with 4 C at 2.06 to 2.13 Å. Those two atoms are 3.13 Å apart."}}], "search": {"charges_tried": [-5, -4, -3, -2, -1, 0, 1, 2, 3], "r2SCAN_relaxations_in_the_small_cell": 501, "r2SCAN_relaxations_in_the_main_cell": 52, "HSE06_relaxations": 27}, "host_crystal": {"lattice": "relaxed in r²SCAN", "primitive_cell_Å": ["3.0775 0.0000 0.0000", "-1.5388 2.6652 0.0000", "0.0000 0.0000 10.0765"], "atoms_Å": ["Si 0.0000 0.0000 10.0762", "Si 0.0000 0.0000 5.0380", "Si 0.0000 1.7768 2.5194", "Si 1.5388 0.8884 7.5577", "C 0.0000 0.0000 1.8885", "C 0.0000 0.0000 6.9268", "C 0.0000 1.7768 4.4143", "C 1.5388 0.8884 9.4526"], "static_permittivity_in_r2SCAN_xx_yy_zz": [9.7, 9.7, 10.4], "supercells": {"small": {"atoms": 96, "nearest_image_Å": 10.7}, "main": {"atoms": 160, "nearest_image_Å": 12.3, "matrix": [[0, 4, 0], [2, -1, -1], [-5, -2, 0]], "k_point": [0.188, 0.145, 0.25]}, "large": {"atoms": 320, "nearest_image_Å": 15.9}}}, "notes_on_the_results": {"notes_with_values_in_HSE06_unless_they_name_another_method": ["Mg_Si–Sc_Si(+1) has another spin within 0.1 eV, so its spin is undecided.", "Mg_Si–Sc_Si(0) has another spin within 0.1 eV, so its spin is undecided.", "Mg_Si–Sc_Si(-1) has another spin within 0.1 eV, so its spin is undecided.", "Sc_Si(+1) has another spin within 0.1 eV, so its spin is undecided."]}, "run_times": ["search of many r²SCAN relaxations, four at a time, in the small cell, 13 runs (96 atoms): 440 to 2,123 s each on 16 vCPUs (AMD EPYC, Intel Xeon).", "r²SCAN relaxation, in the main cell, 53 runs: 28 to 163 s each on 8 vCPUs (AMD EPYC, Intel Xeon).", "HSE06 band edges, in the primitive cell (8 atoms): 8 s on 32 vCPUs (AMD EPYC).", "r²SCAN band edges, in the primitive cell, 2 runs (8 atoms): 6 to 10 s each on 32 vCPUs (AMD EPYC).", "HSE06 relaxation, in the main cell, 28 runs: 5 to 17 s each on one H100.", "r²SCAN single point, in the main cell on 2×2×2 k-points, 42 runs: 31 to 100 s each on 16 vCPUs (AMD EPYC).", "r²SCAN single point, in the main cell, 20 runs: 20 to 72 s each on 8 vCPUs (AMD EPYC).", "r²SCAN relaxation, in the large cell: 31 s on 32 vCPUs (AMD EPYC).", "r²SCAN relaxation, in the large cell, 5 runs: 5 to 8 s each on one H100."]}